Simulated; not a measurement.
{"formula": "CaCr2F12", "space_group": "P-1", "property": "refractive index and optical absorption", "method": {"name": "r²SCAN+U+rVV10 by independent particles, moved to HSE06's gap, without excitons, local fields, phonons or spin–orbit coupling", "program": "dft", "known_error": "We have no test on magnets, and in our tests on 54 other crystals with direct gaps over 1.2 eV, it missed the refractive index measured below the gap by 3% on average."}, "notes": ["The onsets share the error of HSE06's gap. In our tests on 44 magnetic insulators of 3d metals, HSE06 missed the measured gap, mostly an edge of absorption, by 0.7 eV on average, and was usually too wide.", "Coordinates of k are in the reciprocal axes of the conventional cell.", "The remaining notes are on the crystal's structure and ground state.", "In our tests on five chlorides and bromides, the gap in r²SCAN with a U was up to 1.5 eV too narrow. We have tested no fluoride, whose gap may be several eV too narrow.", "r²SCAN+U+rVV10 can choose the wrong magnetic order, or give one to a crystal that really has none."], "caution": "Some of these results are doubtful; see the notes after them.", "structure": {"cell": {"a": 4.861, "b": 5.341, "c": 8.671, "alpha": 74.8, "beta": 90.55, "gamma": 64.96}, "sites": [["Ca", "1a", 0, 0, 0], ["Cr", "2i", 0.2441, 0.5215, 0.7241], ["F", "2i", 0.0161, 0.2752, 0.1542], ["F", "2i", -0.0031, 0.7358, 0.549], ["F", "2i", 0.0424, 0.2988, 0.7719], ["F", "2i", 0.4161, 0.7449, 0.7138], ["F", "2i", 0.4871, 0.2878, 0.6303], ["F", "2i", 0.5042, 0.718, 0.0821]], "relaxed_in": "r²SCAN+U+rVV10 (U = 1 eV on Cr)", "starting_structure": "a calculated one from the Materials Project"}, "values": {"refractive_index_at_long_wavelengths": 1.72, "electronic_permittivity": 2.97, "refractive_index_at_589_nm": 1.78, "refractive_index_at_589_nm_by_polarisation": {"at 29° from c": 1.76, "nearly perpendicular to the bc plane": 1.78, "at 14° from b": 1.8}, "birefringence_at_long_wavelengths": 0.046, "birefringence_at_589_nm": 0.048, "abbe_number": 14, "onset_of_direct_absorption_at_1_per_μm_eV": 2.89, "onset_above_band_gap_eV": 0.08, "onset_of_direct_absorption_at_10_per_μm_eV": 4.63, "direct_absorption_at_589_nm_per_μm": 0, "efficiency_of_an_ideal_solar_cell_0.5_μm_thick_by_direct_absorption_percent": 3.9}, "ground_state": {"method": "r²SCAN+U+rVV10", "program": "dft", "energy_above_hull_meV_per_atom": 0, "magnetic_order": "ferromagnetic", "kind_of_order_is_decided_in_this_method": false}, "notes_on_the_results": {"notes": ["Every transition is moved up by 1.96 eV, which makes the least direct gap 2.86 eV, as in HSE06. The band gap in HSE06 is 2.81 eV, and without phonons nothing is absorbed between the two.", "The transition across r²SCAN+U+rVV10's least direct gap, at a point near k = (0.51, 0.2, −0.44), is forbidden or nearly so: its Kane energy 2|p|²/m is under 0.01 eV. No transition at that point up to 3.0 eV higher has a mean Kane energy of 1 eV.", "The polarisations' onsets lie close together: their spread, from where one reaches 1 per μm to where all do, is 0.07 eV.", "Up to 10 eV, the mean ε₂, smoothed, has 5 peaks, of which the lowest in energy and the most prominent are 0.60 at 3.1 eV, 3.3 at 5.3 eV, 3.4 at 8.6 eV and 3.2 at 9.3 eV.", "Sunlight (AM1.5G) offers 3.0 mA/cm² above the band gap of 2.81 eV, of which a film 500 nm thick on a mirror, with no reflection at its front, absorbs 1.7 by direct transitions. With only the radiative loss of a perfect absorber with that gap, a film's efficiency would be 3.9%. That is as uncertain as the absorption near the edge.", "The shift exceeds the gap that it corrects, so the strength of the absorption near the edge is uncertain. Where that absorption is strong, the index is uncertain too, even at long wavelengths. In a magnet one shift for all transitions is crude, and those within an ion's own shell, which colour many such crystals, are missing. Local fields would lower the index and the absorption most for light polarised perpendicular to its layers. In our tests on four layered semiconductors, that index less the one within the layers was 0.2 to 0.6 too high, so a large birefringence may be half the real one, and a small one many times too small or of the wrong sign.", "The remaining notes are on the crystal's structure and ground state.", "The magnetic order is undecided, since the lowest states are too close to rank with confidence."]}, "run_times": {"this_property": ["HSE06 single point with band energies (15 atoms, 48 k-points, bands at 7 k-points, spin-polarised): 83 s on 16 vCPUs (AMD EPYC).", "r²SCAN+U+rVV10 single point with independent-particle optics, 2 runs (15 atoms, 224 k-points, spin-polarised): 54 s (1 k-point for the optics, 35 empty bands) and 12 min (59 empty bands) on 16 vCPUs (AMD EPYC).", "Together these used 3.7 vCPU-hours."]}}